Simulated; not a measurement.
{"formula": "Na2PbGeBr6", "space_group": "R3", "property": "spin–orbit splittings at the band edges", "method": {"name": "r²SCAN with spin–orbit coupling", "program": "dft", "known_error": "In our tests on 11 semiconductors with no atom heavier than tellurium, r²SCAN's split-off energies were typically 5% under the measured ones (in Carrier and Wei, arXiv:cond-mat/0403409), while its gaps are usually too narrow, and its spin splittings have had only one test against measurement (Sakano et al., arXiv:1205.3005)."}, "notes": ["The bands, and so the gap, were made self-consistent with spin–orbit coupling, with no atom moved.", "Coordinates of k are in the reciprocal axes of the conventional cell.", "The remaining notes are on the crystal's structure and ground state.", "Without spin–orbit coupling, the gap in r²SCAN+rVV10 of a halide of Tl or Pb is typically about 10% too narrow.", "With spin–orbit coupling a gap in r²SCAN+rVV10 is usually too narrow, so it needn't be nearer the real one than the gap without."], "values": {"r²SCAN_gap_without_the_coupling_eV": 2.6, "r²SCAN_gap_with_the_coupling_eV": 1.95, "valence_top_at": "near k = (0, 0.01, 0.01)", "conduction_bottom_at": "near k = (0.07, −0.04, 0.01)", "valence_spin_splitting_meV": 8, "valence_spin_splitting_coefficient_α_eV_Å": 0.31, "conduction_spin_splitting_meV": 110, "conduction_spin_splitting_coefficient_α_eV_Å": 0.95}, "structure": {"cell": {"a": 7.317, "c": 19.854}, "sites": [["Na", "3a", 0, 0, 0], ["Na", "3a", 0, 0, 0.4928], ["Pb", "3a", 0, 0, 0.1905], ["Ge", "3a", 0, 0, 0.6848], ["Br", "9b", 0.01, 0.7073, 0.5975], ["Br", "9b", 0.0221, 0.341, 0.7599]], "relaxed_in": "r²SCAN+rVV10", "starting_structure": "a calculated one from the Alexandria database"}, "ground_state": {"method": "r²SCAN+rVV10", "program": "dft", "energy_above_hull_meV_per_atom": 35, "magnetic_order": "none"}, "notes_on_the_results": {"notes": ["Without the coupling, the conduction edge at the zone-boundary point k = (0, 0.5, 1) has three levels within 581 meV. With it, the second pair of levels there lies 884 meV higher than the first, and the third 1.14 eV higher. The closest fit to one threefold level has a split-off energy of 874 meV. That doesn't count as a value, since levels so far apart may be unrelated, and fit by chance.", "Without the coupling, the valence edge isn't a threefold level that lies clear of the other bands, so it gets no split-off energy.", "Spins at the valence edge: the band's two branches lie 8.5 meV apart. The edge lies 0.014 Å⁻¹ from Γ, where time reversal makes them meet, and 2.6 meV higher than the band there. Near Γ they part by 2αk, with a linear coefficient α of 0.31 eV Å across [0 0 1] and next to nothing along it. The spins circle round the point at right angles to k, in Rashba's pattern. Their component along any one axis makes up at most 50% of their squared length, with each direction of k weighted by its splitting squared. Rashba's pattern makes up 89% of the spins' squared length, with the same weights.", "Spins at the conduction edge: the band's two branches lie 108 meV apart. The edge lies 0.060 Å⁻¹ from Γ, where time reversal makes them meet, and 32 meV lower than the band there. Near Γ they part by 2αk, with a linear coefficient α of 0.95 eV Å across [0 0 1] and 0.33 along it. The spins mix Rashba's pattern with a radial one. Their component along any one axis makes up at most 35% of their squared length, with each direction of k weighted by its splitting squared. Rashba's pattern makes up 43% of the spins' squared length, with the same weights."]}, "run_times": {"this_property": ["r²SCAN single point, 2 runs (10 atoms): 8 s (50 k-points) and 19 s (5×5×5 k-mesh) on 4 vCPUs (Intel Xeon).", "r²SCAN single point with band energies, 2 runs (10 atoms, 50 k-points): 9 s (bands at 25 k-points) and 19 s (bands at 41 k-points) on 4 vCPUs.", "r²SCAN+SOC single point with band energies (10 atoms, 50 k-points, with a search for the band edges over many further k-points): 31 s on 16 vCPUs (Intel Xeon).", "Together these used 12 vCPU-minutes."]}}